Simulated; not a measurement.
{"formula": "Ba4SrIn", "space_group": "P4/mmm", "property": "electric field gradients and quadrupole couplings", "method": {"name": "r²SCAN", "program": "dft", "known_error": "In our tests on 74 crystals, none a known magnet or with a U, 83 quadrupole couplings lay typically 10% from the measured ones, but small ones can be far off, and in four salts with nearly degenerate d orbitals Fe's Mössbauer splittings were mostly 1.6 to 3 times too large."}, "notes": ["The gradients are for atoms at rest. Vzz is the tensor's principal value of largest size. A coupling is the size of eQVzz/h, for the isotope's tabulated quadrupole moment Q (Stone, IAEA, INDC(NDS)-0833, 2021). A site's number counts its element's sites in the structure's order.", "Spin–orbit coupling is left out, which can move the gradients at and beside In. In our tests it moved some heavy elements' by next to nothing, and Bi's in Bi₂Se₃ by over half.", "The gradients are those of the magnetic state, whose order, uneven filling of the orbitals or slight distortion can give a site a gradient or an asymmetry that the structure's symmetry forbids. Where it makes a site's atoms differ, the largest is given. An NQR line leaves out the hyperfine field of that order, which would split it."], "caution": "Some of these results are doubtful; see the notes after them.", "values": {"sites": {"Ba1": {"Vzz_1e21_V_per_m2": -1.49, "asymmetry": 0.0, "isotope": "137Ba", "quadrupole_coupling_size_MHz": 8.49, "highest_NQR_line_MHz": 4.24}, "Ba2": {"Vzz_1e21_V_per_m2": -5.03, "asymmetry": 0.0, "isotope": "137Ba", "quadrupole_coupling_size_MHz": 28.7, "highest_NQR_line_MHz": 14.4}, "Sr": {"Vzz_1e21_V_per_m2": -2.15, "asymmetry": 0.0, "isotope": "87Sr", "quadrupole_coupling_size_MHz": 15.9, "highest_NQR_line_MHz": 2.65}, "In": {"Vzz_1e21_V_per_m2": -6.23, "asymmetry": 0.0, "Vzz_axis": "along c", "isotope": "115In", "quadrupole_coupling_size_MHz": 116, "highest_NQR_line_MHz": 19.4}}}, "structure": {"cell": {"a": 4.247, "c": 18.676}, "sites": [["Ba", "2g", 0, 0, 0.3894], ["Ba", "2h", 0.5, 0.5, 0.1851], ["Sr", "1a", 0, 0, 0], ["In", "1d", 0.5, 0.5, 0.5]], "relaxed_in": "r²SCAN", "starting_structure": "a calculated one from the Alexandria database"}, "ground_state": {"method": "r²SCAN", "program": "dft", "energy_above_hull_meV_per_atom": 32, "magnetic_order": "antiferromagnetic"}, "notes_on_the_results": {"notes": ["By Löwdin's projections, In's p orbital along the axis of Vzz holds 0.84 electrons, and the two across it 0.65 each on average. These counts move charge from anions to cations, so they compare only between sites with like neighbours, and to about 0.03 electron. In our tests an imbalance of under 0.2 electron followed the gradient poorly.", "At Ba1, Ba2 and Sr, a coarser mesh of k-points may change the gradient by up to a quarter, or by 0.04 × 10²¹ V/m² where it is small.", "The remaining notes are on the crystal's structure and ground state.", "DFT often gives a metal weak moments that the real one lacks, so this one's may not be real."]}, "run_times": {"this_property": ["r²SCAN single point with electric field gradients, 2 runs (12 atoms, spin-polarised): 35 s (128 k-points) and 61 s (288 k-points) on 16 vCPUs (AMD EPYC).", "r²SCAN single point (12 atoms, 128 k-points, spin-polarised): 46 s on 16 vCPUs (AMD EPYC).", "Together these used 38 vCPU-minutes."]}}